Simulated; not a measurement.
{"step": "Al(CH3CH(CH2)CH3)3Cl* + TiCl3* → Al(CH3CH(CH2)CH3)2Cl* + Ti(CH3CH(CH2)CH3)Cl3*", "abbreviations": {"CH3CH(CH2)CH3": "isobutyl, C4H9"}, "face": "γ-TiAl(110)", "about": "Part of a network of reactions for the thermal atomic layer deposition of TiAl on itself. The slab was cut from the crystal at rev-vdW-DF2's lattice (a = 2.808, c = 4.064 Å), and is 8.4 Å thick, with its lowest 57% of atoms held and Al outermost. Its indices are those of the usual four-atom cell, whose a is √2 times that one. In rev-vdW-DF2 it had the lowest surface energy, by only 1 to 3%, of 8 endings of 5 low-index faces that aren't polar, each in its smallest cell, at chemical potentials midway between those of the film's equilibria with its two neighbouring solids. In rev-vdW-DF2's tests of this slab with Cl, CO and an adatom, a finer k-mesh than the energies' moved an energy of adsorption by up to 0.02 eV (1.3%), a wider cell (where the site was the same) by 0.02 eV (1.4%), and more held layers by 0.09 eV (6.0%), where the percentages are of those energies' mean size. The film is taken to be this form of the crystal, though it may grow in another, or be amorphous. The clean slab has no moment in rev-vdW-DF2, but r²SCAN+rVV10 has a magnetic state that is 5 meV an atom lower, which isn't used.", "method": "Plane-wave PAW DFT in our DFT code. rev-vdW-DF2 made the structures and vibrations, from starts that learned potentials proposed, and r²SCAN+rVV10, optB88-vdW and RPBE are single points on those structures. optB88-vdW is close kin to rev-vdW-DF2, so their agreement shows little, and RPBE has no dispersion, so it binds large fragments too weakly. A star marks what is adsorbed. Each fragment is alone in its cell on a clean face, where a film that grows is crowded and rough. Energies are electronic, with no zero-point energy unless they say so. The slab is Al64Ti48, with its lowest 64 atoms held, in a cell of 1.83 nm² by 30 Å, with a dipole correction. Its k-mesh is 2×2 shifted for structures and 2×2 shifted for energies, which are extrapolated from a Gaussian smearing of 0.2 eV. Each energy had a search for lower electronic states. rev-vdW-DF2's also tested for a magnet, and the other methods have spin only where it found one. Wavenumbers are with the slab held still, so by the reduced mass the stretch of a bond to one of its atoms is too low, by up to about half where that atom is much the lighter. Reactants and products are each at their lowest found, and apart, from runs that aren't among those timed here. Atoms count as bonded within 1.22 times the sum of their covalent radii plus 0.1 Å, and hollows of different stacking aren't told apart.", "search": "The learned potential PET-MAD began 18 scans and 40 guesses with the bonds half made, and refined the lowest, which it also tried at 24 other places. Another learned potential climbed from 32 copies of the lowest tops. DFT tried 4 of the lowest paths, and a lower one may exist. Moves between sites and conformers are taken to be faster than the step. One calculator jumped between all these structures, which is the likely cause of any warning on its trajectory's energy.", "known_errors": ["Against 15 barriers of small molecules on Ru, Rh, Ir and NiAl, derived from measurements (three are those of functionals that match molecular beams, one of them RPBE), the mean absolute error was 0.41 eV (46% of the mean size) in rev-vdW-DF2, 0.50 (55%) in r²SCAN+rVV10, 0.35 (39%) in optB88-vdW and 0.16 (18%) in RPBE. On average rev-vdW-DF2 put the 7 from the gas 0.56 eV (77%) too low, the 5 splittings on the surface 0.29 eV (31%) too low and the 3 recombinations 0.28 eV (22%) too high. In rev-vdW-DF2, 29 differences between them of over 0.2 eV (0.87 on average) were 58% off, and 86% had the right sign. So rev-vdW-DF2 missed our pass mark (0.2 eV and 25%, with differences under 50% off and 85% right in sign). RPBE met it. Trends between faces are barely tested. No measured case had a halogen, a precursor or a large ligand, or was on Mo or a silicide.", "In all 26 whole reactions that were checked against tabulated enthalpies (of metal halides, carbonyls and RuO₄), all four methods put the way from the gaseous precursor to the film too far uphill, by a mean 1.6 to 1.9 eV a molecule (47% to 57% of the mean size). Their spread doesn't show this error, and how it's shared among the steps is unknown.", "A random 162 steps were searched again on PET-MAD alone, about three times as hard and from another seed. In rev-vdW-DF2 its top was over 0.1 eV lower (about 14% of a typical barrier) in 24, and that much higher in 11. Only 10 of the lower ones were converged saddles that lead to the products, and those were at most 0.5 eV lower.", "As a test of the program alone, VASP made r²SCAN+rVV10 single points on the same structures for 1099 steps of smaller fragments without spin. Its barriers differed from our DFT code's by a mean 0.004 eV (0.6% of their mean size), and by at most 0.03."], "outcome": "The top is a saddle that was converged on DFT's forces, with a negative curvature along its mode. DFT relaxations from its two sides gave the structures before and after it. Those could stop at 0.05 eV/Å, so either may be a shelf and no true minimum.", "top_above_the_reactants_eV": {"rev-vdW-DF2": 0.59, "r²SCAN+rVV10": 0.58, "optB88-vdW": 0.6, "RPBE": 0.81, "range": "0.23 eV, 36% of their mean size (0.02 eV without RPBE)"}, "reaction_energy_eV": {"rev-vdW-DF2": -0.66, "r²SCAN+rVV10": -0.83, "optB88-vdW": -0.48, "RPBE": -0.24, "range": "0.59 eV, 107% of their mean size (0.35 eV without RPBE)", "signs": "agree"}, "rates": {"about": "By transition-state theory, at kT/h over the highest in free energy of the top and the two sides, with no tunnelling, diffusion or count of equivalent paths. Where two fragments meet, a constant is per site, and is to be multiplied by both coverages. The adsorbate's atoms vibrate harmonically on a rigid slab, with imaginary modes and those under 50 cm⁻¹ raised to that, which understates the entropy of what is loosely bound.", "°C": [200, 300, 400], "forward": {"rev-vdW-DF2_zero_point_change_to_the_top_eV": 0.04, "rev-vdW-DF2_prefactor_over_the_top_at_300_°C_per_s": "1.7e+12", "log10_rate_constant_per_s": {"rev-vdW-DF2": [5.5, 6.7, 7.5], "r²SCAN+rVV10": [5.6, 6.8, 7.6], "optB88-vdW": [5.4, 6.6, 7.5], "RPBE": [3.2, 4.8, 5.9], "range": [2.4, 2.0, 1.7], "range_without_RPBE": [0.2, 0.2, 0.1]}}, "backward": {"rev-vdW-DF2_zero_point_change_to_the_top_eV": 0.02, "rev-vdW-DF2_prefactor_over_the_top_at_300_°C_per_s": "1.9e+13", "log10_rate_constant_per_s": {"rev-vdW-DF2": [-0.3, 2.1, 3.7], "r²SCAN+rVV10": [-2.0, 0.6, 2.5], "optB88-vdW": [1.5, 3.6, 5.0], "RPBE": [1.9, 3.9, 5.3], "range": [3.9, 3.3, 2.8], "range_without_RPBE": [3.5, 3.0, 2.5]}}}, "in_rev-vdW-DF2": {"apart": {"Al(CH3CH(CH2)CH3)3Cl*": "Cl to 1 Al", "TiCl3*": "Ti to 4 Al and 1 Ti; Cl to 1 Al (×3)", "Al(CH3CH(CH2)CH3)2Cl*": "Al to 3 Al and 1 Ti; C to 1 Al; Cl to 1 Al", "Ti(CH3CH(CH2)CH3)Cl3*": "Ti to 4 Al and 1 Ti; C to 1 Al; Cl to 1 Al (×3)"}, "along_the_path": {"before": {"eV_against_the_top_on_the_structures_mesh": -0.52, "parting_Al1–C28_Å": 2.01, "forming_C28–Ti42_Å": 4.72, "bonded": "Cl to 1 Al (×4); Ti to 4 Al and 1 Ti"}, "top": {"eV_against_the_top_on_the_structures_mesh": 0.0, "parting_Al1–C28_Å": 3.03, "forming_C28–Ti42_Å": 3.0, "bonded": "C to 1 Al; Cl to 1 Al (×4); Ti to 4 Al and 1 Ti"}, "after": {"eV_against_the_top_on_the_structures_mesh": -0.38, "parting_Al1–C28_Å": 4.62, "forming_C28–Ti42_Å": 2.43, "bonded": "C to 1 Al; Cl to 1 Al (×4); Ti to 4 Al and 1 Ti"}}, "at_the_top": {"bonds_to_the_slab_Å": {"C28–Al(s)": [2.18], "Cl41–Al(s)": [2.66], "Ti42–Ti(s)": [2.69], "Ti42–Al(s)": [2.85, 2.89, 2.93, 2.96], "Cl43–Al(s)": [2.4], "Cl44–Al(s)": [2.35], "Cl45–Al(s)": [2.37]}, "own_bonds_Å": {"Al1–C2": 1.96, "C2–C5": 1.54, "C5–C7": 1.53, "C5–C11": 1.53, "Al1–C15": 1.97, "C15–C18": 1.54, "C18–C20": 1.53, "C18–C24": 1.53, "C28–C31": 1.55, "C31–C33": 1.53, "C31–C37": 1.53, "Al1–Cl41": 2.21, "Ti42–Cl43": 2.43, "Ti42–Cl44": 2.45, "Ti42–Cl45": 2.42}, "bader_charge_e": -2.01, "bader_charges_e": {"Al1": 2.2, "C2": -0.7, "C5": 0.09, "C7": 0.03, "C11": 0.02, "C15": -0.7, "C18": 0.09, "C20": 0.02, "C24": 0.02, "C28": -0.64, "C31": 0.07, "C33": 0.03, "C37": 0.01, "Cl41": -0.87, "Ti42": 1.09, "Cl43": -0.77, "Cl44": -0.76, "Cl45": -0.76}, "work_function_eV": {"clean": 4.27, "with_it": 4.08}, "d_band_centre_of_the_bonded_atoms_when_clean_eV": 1.13, "largest_move_of_a_slab_atom_Å": 0.32, "wavenumbers_cm-1": "73i 17 25 35 43 47 52 55 57 65 68 78 83 85 99 113 125 134 138 148 155 157 162 168 173 192 194 202 220 239 241 243 251 256 271 275 285 288 313 321 350 367 374 383 401 404 417 429 513 566 580 625 671 678 794 810 816 896 899 901 922 929 934 934 937 940 943 980 995 1003 1045 1063 1094 1141 1146 1147 1156 1158 1169 1186 1190 1291 1300 1304 1307 1308 1318 1345 1348 1350 1363 1365 1369 1382 1386 1387 1420 1429 1431 1434 1437 1440 1445 1448 1449 1451 1452 1456 2758 2867 2869 2888 2898 2914 2915 2915 2916 2922 2923 2925 2932 2940 2966 2977 2980 2982 2988 2989 2989 2995 2998 3001 3003 3008 3017", "structure_Å": "Al1 0.00 0.00 3.88; C2 -0.92 -0.11 5.62; H3 -0.56 -1.04 6.09; H4 -0.45 0.70 6.22; C5 -2.45 0.01 5.76; H6 -2.92 -0.73 5.09; C7 -2.88 -0.34 7.19; H8 -2.56 -1.35 7.48; H9 -3.98 -0.28 7.30; H10 -2.44 0.37 7.91; C11 -2.96 1.39 5.36; H12 -2.49 2.17 5.97; H13 -2.76 1.62 4.31; H14 -4.05 1.46 5.51; C15 1.83 -0.54 3.39; H16 2.29 0.37 2.95; H17 1.77 -1.27 2.56; C18 2.76 -1.08 4.49; H19 2.25 -1.91 5.01; C20 3.06 0.01 5.52; H21 2.15 0.40 6.00; H22 3.72 -0.37 6.32; H23 3.57 0.86 5.04; C24 4.05 -1.63 3.89; H25 4.60 -0.84 3.35; H26 4.72 -2.03 4.67; H27 3.84 -2.45 3.18; C28 -1.79 -1.98 2.45; H29 -2.42 -1.33 3.07; H30 -0.88 -1.39 2.16; C31 -1.41 -3.31 3.15; H32 -1.69 -4.14 2.48; C33 -2.17 -3.48 4.47; H34 -2.06 -4.51 4.85; H35 -1.77 -2.80 5.24; H36 -3.24 -3.28 4.38; C37 0.09 -3.47 3.42; H38 0.44 -2.77 4.19; H39 0.30 -4.49 3.77; H40 0.70 -3.30 2.51; Cl41 -0.52 1.75 2.64; Ti42 -4.56 -2.67 1.55; Cl43 -4.79 -0.44 2.48; Cl44 -6.83 -3.05 2.39; Cl45 -4.20 -4.92 2.38; Al(s) -2.14 -1.87 0.29; Al(s) 0.10 1.37 0.09; Ti(s) -4.53 -2.66 -1.14; Al(s) -4.66 -5.24 0.08; Al(s) -6.94 -3.60 0.11; Al(s) -4.47 -0.15 0.13"}}, "notes": ["Whatever has over nine atoms other than H is in a wider cell than the rest. Each energy is taken against its own cell's clean slab."], "doubts": ["Some of these results are doubtful; see the notes after them."], "notes_on_the_results": {"doubts": ["TiCl3* has a moment, but r²SCAN+rVV10 would make the whole slab a magnet. So that method ran without spin, and its energy includes rev-vdW-DF2's change with spin, of -0.01 eV.", "TiCl3* has a moment in RPBE that differs from rev-vdW-DF2's by over 2 μB, so that energy may include the slab's own magnetism."]}, "run_times": ["a search for a fragment's poses with the learned potential PET-MAD (153 atoms): 1,429 s on 16 vCPUs (AMD EPYC).", "a search for a step's saddles with the learned potential PET-MAD (157 atoms): 3,974 s on 16 vCPUs (Intel Xeon).", "rev-vdW-DF2 search for a saddle and its ends in our DFT code, with the learned potential PET-MAD choosing the steps, 2 runs (157 atoms): 1,760 to 12,278 s each on 16 vCPUs (AMD EPYC).", "rev-vdW-DF2 relaxation of a slab in our DFT code (112 atoms): 58 s on 16 vCPUs (AMD EPYC).", "rev-vdW-DF2 single point on a slab in our DFT code, with a search for lower electronic states, 3 runs (112 to 157 atoms): 33 to 3,255 s each on 16 vCPUs (AMD EPYC, Intel Xeon).", "r²SCAN+rVV10 single point on a slab in our DFT code, with a search for lower electronic states, 2 runs (112 to 157 atoms): 129 to 566 s each on 16 vCPUs (AMD EPYC, Intel Xeon).", "optB88-vdW single point on a slab in our DFT code, with a search for lower electronic states, 2 runs (112 to 157 atoms): 51 to 68 s each on 16 vCPUs (AMD EPYC).", "RPBE single point on a slab in our DFT code, with a search for lower electronic states, 2 runs (112 to 157 atoms): 94 to 137 s each on 16 vCPUs (Intel Xeon).", "searches for saddles and their ends with a learned potential, and not DFT (157 atoms): 42 s on one shared H100.", "rev-vdW-DF2 force constants of an adsorbate by finite differences in our DFT code, 8 runs (157 atoms): 858 to 2,423 s each on 16 vCPUs (AMD EPYC, Intel Xeon)."]}